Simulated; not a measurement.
{"formula": "La5Ir2Zn5", "space_group": "C2/m", "property": "Mössbauer parameters", "of": {"nucleus": "193Ir"}, "method": {"name": "r²SCAN", "program": "dft", "known_error": "These runs use's own PAW data, which differ from the ground state's."}, "notes": ["Spin–orbit coupling is left out, which can move the gradients at and beside Ir. In our tests it moved some heavy elements' by next to nothing, and Bi's in Bi₂Se₃ by over half."], "structure": {"cell": {"a": 15.985, "b": 4.397, "c": 11.428, "beta": 131.94}, "sites": [["La", "2a", 0, 0, 0], ["La", "4i", 0.2957, 0, 0.4132], ["La", "4i", 0.3839, 0, 0.19], ["Ir", "4i", 0.3917, 0, 0.7341], ["Zn", "2c", 0, 0, 0.5], ["Zn", "4i", 0.0593, 0, 0.3269], ["Zn", "4i", 0.2895, 0, 0.8424]], "relaxed_in": "r²SCAN", "starting_structure": "a calculated one from the Alexandria database"}, "values": {"sites": {"Ir": {"isomer_shift_mm_per_s": 1.88, "quadrupole_splitting_mm_per_s": 4.87, "Vzz_1e21_V_per_m2": 31.4, "asymmetry": 0.18, "Vzz_axis": "at 85° to its shortest bond (to Zn)"}}}, "ground_state": {"method": "r²SCAN", "program": "dft", "energy_above_hull_meV_per_atom": 61, "magnetic_order": "none"}, "notes_on_the_results": {"notes": ["The parameters are for atoms at rest. Velocities are for the γ ray of 73 keV. The splitting has the sign of eQVzz, for the ground level's tabulated quadrupole moment Q of +751 mb (Stone, IAEA, INDC(NDS)-0833, 2021).", "By Löwdin's projections in the DFT code, Ir's d orbitals hold 8.24 electrons, and dxy + dx²−y² − (dxz + dyz)/2 − dz² is +0.04, with z along the axis of Vzz. These counts move charge from anions to cations, so they compare only between sites with like neighbours, and to about 0.03 electron. A positive imbalance makes Vzz more positive, but uneven p orbitals, which aren't counted, often outweigh it.", "The isomer shift is against Ir metal, from the density at the nucleus by a straight line that is fitted to the measured shifts of 7 sites. So few sites make the known error itself unsure, and five of them are complex ions, which we calculated in salts of our own choice."]}, "run_times": {"this_property": ["r²SCAN single point with electric field gradients (12 atoms, 648 k-points): 2.2 min on 4 vCPUs (Intel Xeon).", "r²SCAN single point with electric field gradients on a coarser k-mesh as a check (12 atoms, 375 k-points): 2.4 min on 4 vCPUs (Intel Xeon).", "r²SCAN single point (12 atoms, 375 k-points): 23 s on 16 vCPUs (AMD EPYC).", "Together these used 25 vCPU-minutes."]}}